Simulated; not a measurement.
{"formula": "Cs2Se5", "space_group": "C2/m", "property": "effective masses", "method": {"name": "r²SCAN+rVV10 without spin–orbit coupling or phonons, as the bare bands' conductivity masses, averaged over each edge's carriers at 300 K", "program": "The DFT code and BoltzTraP2 26.3.1", "known_error": "In our tests against HSE06 with spin–orbit coupling, r²SCAN's mean masses were 8% off for the electrons of 12 semiconductors and 13% off for the holes of nine, which were mostly too light."}, "notes": ["A carrier's mass is the harmonic mean over directions.", "The distance to the next band is the least at one k-point, among the states within 0.1 eV of the edge.", "Coordinates of k are in the reciprocal axes of the conventional cell.", "The remaining notes are on the crystal's structure and ground state.", "The gap in r²SCAN+rVV10 is typically 20 to 30% too narrow, by our tests."], "values": {"electron_mass_mₑ": 0.52, "electron_masses_by_direction_mₑ": {"at 8° from the normal to the bc plane": 0.32, "at 8° from c": 0.49, "along b": 1.6}, "electron_density_of_states_mass_mₑ": 0.59, "effective_density_of_conduction_states_at_300_K_per_cm3": 1.1e+19, "conduction_bottom_at": "zone-boundary point k = (1, 0, −0.5)", "distance_to_the_next_conduction_band_eV": 0.7, "hole_mass_mₑ": 0.69, "hole_masses_by_direction_mₑ": {"at 3° from c": 0.49, "along b": 0.68, "at 3° from the normal to the bc plane": 1.2}, "hole_density_of_states_mass_mₑ": 1.3, "effective_density_of_valence_states_at_300_K_per_cm3": 3.7e+19, "valence_top_at": "Γ", "distance_to_the_next_valence_band_eV": 0.35}, "structure": {"cell": {"a": 11.621, "b": 8.693, "c": 5.202, "beta": 116.92}, "sites": [["Cs", "4i", 0.3179, 0, 0.6347], ["Se", "2a", 0, 0, 0], ["Se", "8j", 0.0761, 0.2194, 0.7446]], "relaxed_in": "r²SCAN+rVV10", "starting_structure": "a calculated one from the Alexandria database"}, "ground_state": {"method": "r²SCAN+rVV10", "program": "dft", "energy_above_hull_meV_per_atom": 10, "magnetic_order": "none"}, "notes_on_the_results": {"notes": ["The remaining notes are on the crystal's structure and ground state.", "The crystal lies 10 meV per atom above another structure of this formula, one from the Materials Project in space group P2_12_12_1."]}, "run_times": {"this_property": ["r²SCAN+rVV10 single point with band energies (7 atoms, 45 k-points, bands at 78 k-points): 18 s on 4 vCPUs (Intel Xeon).", "r²SCAN+rVV10 single point with band energies, 4 runs (7 atoms, 45 k-points): from 10 s to 26 s (both of those: bands at 320 k-points) on 16 vCPUs (Intel Xeon), summing to 65 s.", "BoltzTraP2, band interpolation and Boltzmann transport (7 atoms, 3 bands, 606 irreducible k-points): 12 s on 4 vCPUs (Intel Xeon).", "Together these used 19 vCPU-minutes."]}}